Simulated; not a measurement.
{"formula": "Ca2InIrO6", "space_group": "P2_1/c", "property": "electronic permittivity and Born charges", "method": {"name": "HSE06 perturbation theory, with the ions held, on the structure from r²SCAN, in its magnetic order and averaged over that order's domains", "program": "dft", "known_error": "In our tests of HSE06 on 15 magnetic insulators, beside four in which it gave no value or didn't finish, the electronic permittivity was typically 6% from the measured one, and no crystal's mean error was much over 10%, except in two compounds of Eu, whose values were 20 and 51% too high, but no tested crystal had a moment on a 4d or 5d metal."}, "notes": ["The indices and the reflectance, at normal incidence, hold well below the gap and above the vibrations, and the polarisability is by Clausius and Mossotti's relation. A single permittivity is a mean over directions, and the single index and the reflectance follow from the mean electronic permittivity. The principal indices are listed lowest first, and the birefringence is their spread.", "Tensors have x along a and y in the plane of a and b, and a Born tensor is that of the atom at its site's listed position, with a row for each direction of the field. An element's sites are numbered in the structure's order.", "The structure's stability wasn't tested in HSE06.", "The values leave out spin–orbit coupling.", "The remaining notes are on the crystal's structure and ground state.", "The magnetic orders were compared without spin–orbit coupling, which is strong on Ir, and can change which is lowest.", "r²SCAN can choose the wrong magnetic order, or give one to a crystal that really has none."], "caution": "Some of these results are doubtful; see the notes after them.", "values": {"electronic_permittivity": 5.14, "refractive_index": 2.27, "principal_refractive_indices": [2.203, 2.297, 2.303], "birefringence": 0.101, "reflectance_below_the_gap": 0.151, "electronic_polarisability_Å3_per_formula_unit": 16.9, "electronic_permittivity_tensor": [[5.22, 0, -0.14], [0, 5.3, 0], [-0.14, 0, 4.91]], "born_charges_e": [{"site": "Ca", "mean": 2.42, "tensor": [[2.51, -0.25, -0.17], [-0.11, 2.43, 0.08], [0.05, 0.25, 2.33]]}, {"site": "In", "mean": 4.33, "tensor": [[4.32, -0.72, 0.69], [0.27, 4.53, 0.02], [-0.63, 0.35, 4.13]]}, {"site": "Ir", "mean": 5.36, "tensor": [[5.93, 0.29, -0.84], [0.9, 5.5, -0.26], [0.24, -0.26, 4.65]]}, {"site": "O1", "mean": -2.32, "tensor": [[-1.91, -0.14, -0.52], [-0.28, -1.51, 0.38], [-0.55, 0.28, -3.54]]}, {"site": "O2", "mean": -2.59, "tensor": [[-3.41, 1.23, 0.37], [1.35, -2.7, -0.26], [0.31, -0.11, -1.66]]}, {"site": "O3", "mean": -2.36, "tensor": [[-2.32, -0.91, 0.39], [-0.94, -3.23, 0.57], [0.39, 0.4, -1.53]]}]}, "structure": {"cell": {"a": 5.457, "b": 5.712, "c": 9.507, "beta": 124.29}, "sites": [["Ca", "4e", 0.2641, 0.0592, 0.7499], ["In", "2a", 0, 0, 0], ["Ir", "2d", 0.5, 0, 0.5], ["O", "4e", 0.1519, 0.0471, 0.2603], ["O", "4e", 0.2625, 0.6846, 0.0497], ["O", "4e", 0.3773, 0.2098, 0.0622]], "relaxed_in": "r²SCAN", "starting_structure": "a calculated one from the Alexandria database"}, "ground_state": {"method": "r²SCAN", "program": "dft", "energy_above_hull_meV_per_atom": 36, "magnetic_order": "antiferromagnetic"}, "notes_on_the_results": {"notes": ["Where the gap without exact exchange is narrow or closed, as it is here, HSE06's electronic permittivity can be far off.", "The remaining notes are on the crystal's structure and ground state.", "The ground state's band edges weren't searched for again with spin–orbit coupling, so its gap with that may be too wide.", "Without a U, the gap in r²SCAN of a compound with moments on an open d shell can be several times too narrow.", "By the formula's charges, its Ir has four 5d electrons, and in an octahedron spin–orbit coupling usually leaves such an ion with no moment (J = 0). So the real crystal may well have no moments on Ir, and no order of them. In our tests K₂OsBr₆ and Ba₂YIrO₆ kept their moments even with the coupling, though both are really non-magnetic (Warzanowski et al., doi:10.1103/PhysRevB.108.125120, 2023; and Hammerath et al., arXiv:1707.06027, 2017)."]}, "run_times": {"this_property": ["HSE06 single point (40 atoms, 16 k-points, spin-polarised): 64 s on 16 vCPUs (AMD EPYC).", "HSE06 DFPT permittivity and Born charges with their ground state (40 atoms, 16 k-points, further k-points of its own for the field's response, spin-polarised): 25 min on 32 vCPUs (Intel Xeon).", "Together these used 14 vCPU-hours."]}}